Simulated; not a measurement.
{"title": "CH₃* + H* → CH₄(g), at two neighbouring top atoms (Ga–CH₃ and Ga–H) on otherwise H-covered Al₀.₅Ga₀.₅N(0001)", "sort": "recombinative desorption", "process": "epitaxy on Al₀.₅Ga₀.₅N from the vapour, or its doping, pretreatment or contamination", "equation": "CH₃* + H* → CH₄(g)", "surface": "H-covered Al₀.₅Ga₀.₅N(0001): the face that ends in Ga. Three top atoms in four bear H, except at the reacting site. The site is two neighbouring top atoms (Ga and Ga), of which the first bears CH₃ and the second H. In the equation, * marks a group on the surface.", "series": [{"series": "recombinative desorption, as the crystal changes (reaction: CH₃* + H* → CH₄(g); face: (0001); cover of the other sites: H; site: two neighbouring top atoms)", "what_changes": "the crystal", "here": "Al₀.₅Ga₀.₅N, at two neighbouring top atoms (Ga–CH₃ and Ga–H), with one top atom in four uncovered"}, {"series": "recombinative desorption, as the reaction changes (crystal: Al₀.₅Ga₀.₅N; face: (0001); cover of the other sites: H; site: two neighbouring top atoms)", "what_changes": "the reaction", "here": "CH₃* + H* → CH₄(g), at two neighbouring top atoms (Ga–CH₃ and Ga–H), with one top atom in four uncovered"}], "method": {"slab": "The slab has 8 atomic layers, and was built at the weighted mean of the r²SCAN+rVV10 lattice constants of GaN and AlN. Its atoms are in one fixed random arrangement, apart from the site's, and other arrangements would give other values. Its lowest two layers are held, as is the underside's ending of H on three dangling bonds in four and BF₃ on the fourth. The top's reconstruction and cover were chosen, and weren't tested against others. For this record DFT relaxed all but the 45 held atoms of the slab's 129 (Al₂₃Ga₂₅B₃CH₂₀N₄₈F₉), in a periodic cell of 10.88 by 10.88 Å at 120° (1.02 nm²) that is 25 Å high. Any DFT that went into making the slab beforehand, as for its lattice constants, was done in our DFT code, another plane-wave PAW code.", "dft": "Plane-wave PAW DFT in VASP 6.6.1, with a cutoff of 500 eV, a 2×2 mesh of k-points shifted from Γ by 0.5 and 0.5 of a step, Gaussian smearing of 0.02 eV and a dipole correction. Each gas is one molecule in a box, at the same cutoff. The PAW datasets are VASP's Al, B_GW, C_GW_new, F_GW_new, Ga_d, H_GW and N_GW_new, whose projectors are applied in real space on slabs. Structures were converged on r²SCAN+rVV10's own forces, to 0.03 eV/Å unless a doubt says otherwise, by our optimiser, in which a learned potential only chooses the next point. Each energy is then a single point from a fresh start, with its total moment held at a whole number. Where a closed shell on a slab had orbitals that polarise easily, or a narrow gap, a start with opposed moments was tried too, and a triplet if that won, if the gap was narrow or, in r²SCAN+rVV10, if one atom had filled and empty levels close together. A molecule with a small gap was tried at other total moments. Other methods began from r²SCAN+rVV10's moments, and on a slab kept an open shell's total. The lowest state is given, and that search can miss a lower one. The values in HSE06-D3(BJ), rev-vdW-DF2 and RPBE are such single points on r²SCAN+rVV10's structures, and not those methods' own minima or saddles. RPBE has no dispersion term, so can put a state that dispersion binds, as it does a large adsorbed molecule, far too high. Short launches in RPBE start each run, seed its spins, and print the charges of r²SCAN+rVV10's orbitals, which they then hold still. Their energies and forces, of which VASP can warn, aren't used.", "search": "Paths were searched with the potential PET-MAD (PET-MAD-S 1.6, learned from r²SCAN without spin), with D3(BJ) added. From 1 choice of reacting atoms it relaxed 97 poses with the bonds half made, tried to climb from 3 of them to saddles, and drove the bonds from 10 other starts, and found 10 paths, repeats included. One of the lowest paths was then tried in DFT. Each saddle has a negative curvature in DFT, and was followed down on both sides. A lower path, or another reaction altogether, may exist.", "zero_point_terms": "They are harmonic, from the vibrations of 12 atoms at and around the reacting bonds, with all the others held. Each is for r²SCAN+rVV10's own states, and needn't suit a method whose value is between others. DFT's are from central differences of 0.03 Å, which soften the turning of an X–H, so that a free H₂'s or HF's reads up to about 200i cm⁻¹. "}, "known_errors": ["This sort of step missed our check against measurements. Against 6 measured barriers to the desorption of H₂ from Si, Ge and diamond, and of HCl and HBr from Ge, with zero-point terms added and the lowest of our mechanisms for each, r²SCAN+rVV10 was off by 0.33 eV on average (15% of their mean size), and too high in 4. On the same structures the error was 0.34 eV (15%) in HSE06-D3(BJ), 0.43 eV (19%) in rev-vdW-DF2, 0.49 eV (21%) in RPBE. Of 8 differences over 0.3 eV between those cases, r²SCAN+rVV10 had the right sign in 8, and was off by 0.63 eV (39%) on average. Most of the references rest on desorption peaks with an assumed prefactor, and are uncertain by about 15%. The largest misses, on diamond, are each for one mechanism. These checks, and any counts of repeated searches, are from calculations in our DFT code, another code. On our DFT code's structures for 81 cases, VASP's barriers and energies differed from that code's by a mean 0.016 eV in r²SCAN+rVV10 (1.4% of their mean size), by 0.009 eV or less in HSE06-D3(BJ) and RPBE (under 1%), and by 0.031 eV in rev-vdW-DF2 (3%). In the 38 quickest of 64 cases that were repeated whole, r²SCAN+rVV10's values differed by a median 0.013 eV (1%). But three of those searches ended with another path or site, and had values up to fourfold, or 1.5 eV, apart.", "In 94 random steps of this kind, a second search with two to four times the tries found a path more than 0.1 eV lower, or one with no barrier, in 6, where barriers averaged 1.0 eV. Six slower ones hadn't ended, and neither search can find a mechanism that wasn't among its routes.", "In our DFT code, a finer k-mesh moved barriers and reaction energies by under 0.01 eV on average (under 1%), and by 0.17 eV at most.", "Energies are electronic ones, extrapolated to no smearing, with no zero-point, thermal or entropy terms and no spin–orbit coupling. They hold for this slab and coverage, and the slab's size wasn't varied for this case."], "reacting_bonds": {"site_and_mechanism": "the two groups join and leave", "bonds_to_form": ["C126–H125"], "bonds_to_break": ["Ga6–C126", "Ga3–H125"]}, "outcome": "One saddle was found on the path.", "values": [{"quantity": "barrier", "definition": "The energy of the saddle less that of the surface before the step.", "eV": {"r²SCAN+rVV10": 2.41, "HSE06-D3(BJ)": 2.53, "rev-vdW-DF2": 2.22, "RPBE": 2.23}, "agreement": "The slab's 3 methods with dispersion span 0.31 eV, or 13% of r²SCAN+rVV10's value.", "zero_point_term_to_add_eV": {"r²SCAN+rVV10": -0.08}}, {"quantity": "reverse barrier", "definition": "The energy of the saddle less that of the path's end.", "eV": {"r²SCAN+rVV10": 0.39, "HSE06-D3(BJ)": 0.47, "rev-vdW-DF2": 0.46, "RPBE": 0.57}, "agreement": "The slab's 3 methods with dispersion span 0.08 eV, or 21% of r²SCAN+rVV10's value.", "zero_point_term_to_add_eV": {"r²SCAN+rVV10": -0.11}}, {"quantity": "reaction energy", "definition": "The energy of the products apart less that of the surface before the step. It's negative where the step releases energy. The surface after is the lowest of 2 relaxed forms.", "eV": {"r²SCAN+rVV10": 2.09, "HSE06-D3(BJ)": 2.28, "rev-vdW-DF2": 1.97, "RPBE": 1.4}, "agreement": "The slab's 3 methods with dispersion agree on the sign, and span 0.31 eV, or 15% of r²SCAN+rVV10's value. RPBE, without dispersion, has the same sign as r²SCAN+rVV10.", "zero_point_term_to_add_eV": {"r²SCAN+rVV10": 0.01}}, {"quantity": "reaction energy before anything leaves", "definition": "The energy of the path's end less that of the surface before the step.", "eV": {"r²SCAN+rVV10": 2.02, "HSE06-D3(BJ)": 2.05, "rev-vdW-DF2": 1.76, "RPBE": 1.66}, "agreement": "The slab's 3 methods with dispersion agree on the sign, and span 0.29 eV, or 14% of r²SCAN+rVV10's value. RPBE, without dispersion, has the same sign as r²SCAN+rVV10.", "zero_point_term_to_add_eV": {"r²SCAN+rVV10": 0.03}}, {"quantity": "desorption energy of what leaves", "definition": "The energy of the products apart less that of the path's end. It includes the surface's relaxation afterwards, and no barrier to it was searched for.", "eV": {"r²SCAN+rVV10": 0.08, "HSE06-D3(BJ)": 0.22, "rev-vdW-DF2": 0.21, "RPBE": -0.26}, "agreement": "The slab's 3 methods with dispersion agree on the sign, and span 0.14 eV. RPBE, without dispersion, has the opposite sign to r²SCAN+rVV10.", "zero_point_term_to_add_eV": {"r²SCAN+rVV10": -0.01}}], "rate_constants": {"about": "log₁₀ of rates in s⁻¹ over one saddle at one site, by harmonic transition-state theory. Each takes its method's energies, and r²SCAN+rVV10's quantum vibrations of the atoms that the zero-point terms cover, with those under 50 cm⁻¹ raised to that. The spread is that of the methods with dispersion. It isn't the whole error, since tunnelling, other paths, anharmonic motion and the other atoms' entropy are left out. None is given where a barrier is too low for the theory, or from a molecule that the method binds by under 3kT. They haven't been checked against measurements, and aren't rates of growth or etching.", "tables": [{"of": "From the surface before the step over the saddle.", "rates": [{"celsius": 700, "log10_per_second": {"r²SCAN+rVV10": 0.8, "HSE06-D3(BJ)": 0.2, "rev-vdW-DF2": 1.8, "RPBE": 1.7}, "spread_in_decades": 1.6}, {"celsius": 900, "log10_per_second": {"r²SCAN+rVV10": 2.9, "HSE06-D3(BJ)": 2.4, "rev-vdW-DF2": 3.7, "RPBE": 3.7}, "spread_in_decades": 1.3}, {"celsius": 1100, "log10_per_second": {"r²SCAN+rVV10": 4.4, "HSE06-D3(BJ)": 4.0, "rev-vdW-DF2": 5.1, "RPBE": 5.1}, "spread_in_decades": 1.1}]}]}, "notes": ["HSE06-D3(BJ)'s exact exchange is on VASP's coarser grid (PRECFOCK = Fast). "], "states": {"about": "All of these are r²SCAN+rVV10's, unless a key names another method. An atom's number is its place in the cell, and a bonded neighbour is any atom within about 1.3 times the sum of the covalent radii, which at a saddle can be a mere contact. Energies count from the surface before the step, with any arriving gas far away. An imaginary wavenumber is from DFT's curvature along a direction that the optimiser's model gave, so its size is roughly a lower limit. Stiff vibrations are the harmonic ones above 1300 cm⁻¹, of the atoms around the reacting bonds alone. An atom's moment is that within its Voronoi cell. A slab's gap and edges are those of the whole thin slab at its k-points, surface states and underside included, so they aren't the material's own. Those points omit Γ, so they can overstate even the slab's gap, and serve only to compare states. Where a molecule has no bound empty level, its LUMO is a state of its box. The dipole is the whole cell's, and is positive where its positive end is on top. Bader's charges are from VASP's smooth valence density, in basins that critic2 found, and in tests lay up to 0.23 e from those of our DFT code (about 6% of Si's, and 10% of H's). ", "in_order": [{"state": "the surface before the step", "is": "a minimum", "energy_eV": 0.0, "lengths_Å": {"C126–H125": 3.21, "Ga6–C126": 1.96, "Ga3–H125": 1.54}, "stiff_vibrations_per_cm": [1431, 1441, 2016, 3028, 3109, 3136], "bonded_neighbours_Å": {"Ga3": "H125 1.54, N17 1.97, N15 1.99, N13 1.99", "Ga6": "C126 1.96, N17 1.98, N20 2.00, N16 2.01", "H125": "Ga3 1.54", "C126": "H129 1.09, H128 1.09, H127 1.09, Ga6 1.96"}, "bader_charges_e": {"Ga3": 1.43, "Ga6": 1.48, "H125": -0.34, "C126": -0.39}, "gap_eV": {"r²SCAN+rVV10": 3.59, "HSE06-D3(BJ)": 4.48}, "band_edges_from_the_vacuum_eV": {"r²SCAN+rVV10": {"highest_filled": -7.53, "lowest_empty": -3.95}, "HSE06-D3(BJ)": {"highest_filled": -8.05, "lowest_empty": -3.57}}, "dipole_e_Å": 0.29}, {"state": "the path's start", "is": "a minimum", "energy_eV": 0.01, "lengths_Å": {"C126–H125": 3.08, "Ga6–C126": 1.96, "Ga3–H125": 1.54}}, {"state": "the saddle", "is": "a saddle", "energy_eV": 2.41, "lengths_Å": {"C126–H125": 1.33, "Ga6–C126": 2.18, "Ga3–H125": 1.96}, "angles_deg": {"Ga6–C126–H125": 69, "Ga3–H125–C126": 169}, "imaginary_wavenumber_per_cm": 962, "stiff_vibrations_per_cm": [1419, 1455, 1466, 2851, 3065, 3147], "bonded_neighbours_Å": {"Ga3": "H125 1.96, N15 2.09, N13 2.11, N17 2.13", "Ga6": "N17 1.89, N16 1.95, N20 1.96, C126 2.18", "H125": "C126 1.33, Ga3 1.96", "C126": "H127 1.09, H128 1.09, H129 1.11, H125 1.33, Ga6 2.18"}, "bader_charges_e": {"Ga3": 0.82, "Ga6": 1.58, "H125": 0.08, "C126": -0.46}, "gap_eV": {"r²SCAN+rVV10": 1.58, "HSE06-D3(BJ)": 2.15}, "dipole_e_Å": 0.49}, {"state": "the path's end", "is": "a minimum", "energy_eV": 2.02, "lengths_Å": {"C126–H125": 1.11, "Ga6–C126": 2.69, "Ga3–H125": 2.63}, "stiff_vibrations_per_cm": [1357, 1516, 1529, 2870, 3031, 3101, 3167], "bonded_neighbours_Å": {"Ga3": "N15 2.16, N13 2.19, N17 2.27", "Ga6": "N17 1.85, N16 1.91, N20 1.91", "H125": "C126 1.11", "C126": "H128 1.09, H127 1.09, H129 1.10, H125 1.11"}, "bader_charges_e": {"Ga3": 0.63, "Ga6": 1.59, "H125": -0.01, "C126": -0.06}, "gap_eV": {"r²SCAN+rVV10": 1.42, "HSE06-D3(BJ)": 2.0}, "dipole_e_Å": 0.46}, {"state": "the surface after the step", "is": "a minimum", "bonded_neighbours_Å": {"Ga3": "N17 1.98, N13 2.00, N15 2.02", "Ga6": "N17 1.98, N16 2.01, N20 2.02"}, "bader_charges_e": {"Ga3": 1.1, "Ga6": 1.09}, "moments_muB": {"cell": 0.0, "Ga3": -0.56, "Ga6": 0.56}, "gap_eV": {"r²SCAN+rVV10": 1.51, "HSE06-D3(BJ)": 1.98}, "band_edges_from_the_vacuum_eV": {"r²SCAN+rVV10": {"highest_filled": -5.71, "lowest_empty": -4.2}, "HSE06-D3(BJ)": {"highest_filled": -5.88, "lowest_empty": -3.9}}, "dipole_e_Å": 0.26}, {"state": "the leaving gas", "is": "a molecule of CH₄", "lengths_Å": {"C126–H125": 1.09}, "bonded_neighbours_Å": {"H125": "C126 1.09", "C126": "H125 1.09, H129 1.09, H127 1.09, H128 1.09"}, "bader_charges_e": {"H125": -0.05, "C126": 0.16}, "homo_lumo_gap_eV": {"r²SCAN+rVV10": 9.68, "HSE06-D3(BJ)": 10.15}}]}, "structures": {"about": "Positions in Å of the reacting groups and the atoms that hold them, with the vacuum along +z. The slab is periodic in its plane, so two bonded atoms may be printed a cell apart. The minima and saddles are r²SCAN+rVV10's.", "the path's start": "Ga3 0.91 1.61 16.41; Ga6 3.59 3.13 16.44; N13 1.84 0.01 15.69; N15 -0.92 1.52 15.66; N16 4.57 1.55 15.67; N17 1.79 3.18 15.60; N20 4.53 4.69 15.62; H125 0.88 1.60 17.96; C126 3.59 2.99 18.40; H127 2.71 3.48 18.82; H128 3.56 1.94 18.69; H129 4.49 3.42 18.83", "the saddle": "Ga3 0.95 1.62 16.66; Ga6 3.53 3.12 16.25; N13 1.83 -0.02 15.68; N15 -0.91 1.51 15.69; N16 4.55 1.55 15.68; N17 1.78 3.23 15.53; N20 4.53 4.69 15.64; H125 2.38 2.31 17.82; C126 3.42 2.90 18.41; H127 2.77 3.51 19.04; H128 3.77 2.01 18.92; H129 4.34 3.50 18.28", "the path's end": "Ga3 0.88 1.58 16.82; Ga6 3.57 3.13 16.06; N13 1.84 -0.03 15.69; N15 -0.94 1.50 15.66; N16 4.57 1.55 15.70; N17 1.79 3.24 15.57; N20 4.56 4.71 15.62; H125 2.85 2.65 18.19; C126 3.67 3.14 18.75; H127 3.17 3.77 19.48; H128 4.28 2.37 19.21; H129 4.34 3.79 18.18"}, "run_times": ["relaxations with the learned potential PET-MAD and D3(BJ) (129 atoms): 66 s on 8 vCPUs (AMD EPYC).", "search for the step's paths with the learned potential PET-MAD and D3(BJ) (129 atoms): 2,582 s on 16 vCPUs (AMD EPYC).", "r²SCAN+rVV10 relaxation in VASP, with the learned potential PET-MAD choosing the steps, 4 runs (124 to 129 atoms): 633 to 4,441 s each on 32 vCPUs (AMD EPYC, Intel Xeon).", "r²SCAN+rVV10 single point in VASP, after a rough start in RPBE, 8 runs (124 to 129 atoms): 524 to 8,599 s each on 32 vCPUs (AMD EPYC, Intel Xeon).", "r²SCAN+rVV10 search for saddles and their ends in VASP, with the learned potential PET-MAD choosing the steps (129 atoms): 21,487 s on 32 vCPUs (Intel Xeon).", "r²SCAN+rVV10 relaxation of a molecule in VASP, with the learned potential PET-MAD choosing the steps (5 atoms): 99 s on 8 vCPUs (Intel Xeon).", "r²SCAN+rVV10 single point of a molecule in VASP, after a rough start in RPBE (5 atoms): 97 s on 8 vCPUs (Intel Xeon).", "rev-vdW-DF2 single point of a molecule in VASP, after a rough start in RPBE (5 atoms): 27 s on 8 vCPUs (Intel Xeon).", "RPBE single point of a molecule in VASP, after a rough start in RPBE (5 atoms): 21 s on 8 vCPUs (Intel Xeon).", "HSE06-D3(BJ) single point of a molecule in VASP, after a rough start in RPBE (5 atoms): 30 s on 8 vCPUs (Intel Xeon).", "rev-vdW-DF2 single point in VASP, after a rough start in RPBE, 4 runs (124 to 129 atoms): 429 to 788 s each on 32 vCPUs (AMD EPYC, Intel Xeon).", "RPBE single point in VASP, after a rough start in RPBE, 4 runs (124 to 129 atoms): 261 to 648 s each on 32 vCPUs (AMD EPYC, Intel Xeon).", "HSE06-D3(BJ) single point in VASP, after a rough start in RPBE, 4 runs (124 to 129 atoms): 5,848 to 12,683 s each on 32 vCPUs (AMD EPYC).", "r²SCAN+rVV10 force constants by finite differences in VASP, 4 runs (124 to 129 atoms): 13,732 to 20,864 s each on 32 vCPUs (AMD EPYC, Intel Xeon).", "r²SCAN+rVV10 force constants by finite differences in VASP (5 atoms): 781 s on 8 vCPUs (Intel Xeon)."]}